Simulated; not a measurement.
{"molecule": "Ru(C2H4)(CO)2", "what": "How dicarbonyl(ethylene)ruthenium ionises, takes up an electron and breaks into ions, in the gas", "formula": "C4H4O2Ru", "ligands": {"C2H4": "ethylene", "CO": "carbonyl"}, "about": "Each species is calculated as one molecule in vacuum, in its lowest form found. Molecules are chosen to fill series, and some have never been made.", "series": ["The ions of M(C2H4)(CO)2, in the gas", "The ions of Ru(CO)2L (L neutral), in the gas", "The ions of Ru(C2H4)(CO)ₙ, in the gas", "Ions by the loss of C2H4 from M(C2H4)(CO)2, in the gas", "Ions by the loss of L from Ru(CO)2L (L neutral), in the gas", "Ions by the loss of C2H4 from Ru(C2H4)(CO)ₙ, in the gas", "Ions by the loss of CO from M(C2H4)(CO)2, in the gas", "Ions by the loss of CO from Ru(CO)2L (L neutral), in the gas", "Ions by the loss of CO from Ru(C2H4)(CO)ₙ, in the gas"], "method": {"program": "PySCF 2.15.1, with density fitting. Our own code converges most of its orbitals, by direct minimisation, moves the atoms, and does some of its sums in a faster order.", "structures": "Relaxed in ωB97X-D3(BJ) and def2-TZVP (def2-SVP on C and H past 12 atoms), with core potentials beyond Kr, and with diffuse s and p functions for an anion. Differences of its forces gave the harmonic vibrations. Hirshfeld's charges and spins rest on spherical, spin-restricted Hartree–Fock atoms in their ground configurations, with fractional fillings.", "search": "A neutral's shapes, conformers and spins were searched with the learned potential OrbMol-v2, and then with DFT. Each ion was relaxed in its likely spins, first in def2-SVP, from the neutral's structure, from forms that the potential proposed and, with up to 8 atoms, from stretched and bent ones. It's the lowest form that any start reached, even if its bonds changed. Other isomers weren't searched for, and may lie lower.", "energies": "Differences of single points on those structures, with all electrons and scalar relativity (X2C), in x2c-TZVPPall with diffuse s, p and d functions (on H, x2c-TZVPall with a diffuse s). Each electronic state is the lowest found in ωB97X-D3(BJ), and the other methods start from it. Open shells are unrestricted, and so is a singlet where that was found to lower it. The main method is ωB97M-V, whose VV10 term is added after convergence, and B2GP-PLYP is a double hybrid. Each species has the spin that is lowest in ωB97M-V, unless all three other functionals put another lower. PBE0, and r²SCAN more so, tend to spread a hole or an extra electron too widely, which makes such ions too stable. An anion counts only if it holds its electron, in ωB97M-V and at its own structure, since the energy of one that doesn't depends on the basis.", "CCSD(T)": "On BHandHLYP's determinant of the same state, in x2c-QZVPPall with diffuse s to f functions (on H, x2c-TZVPPall with diffuse s and p). The empty orbitals are cut to the natural ones with fillings over about 10⁻⁴, and MP2 adds the rest. The valence is correlated, with the outer core of groups 1 to 12 and the filled d shell of groups 13 and 14. It isn't extrapolated to a complete basis.", "shared_terms": "Every method's value includes the same spin–orbit shift, from two-component X2C with Boettger's screening, in a split-valence basis, with 30% exact and 70% non-collinear Slater exchange, whose spin part is scaled where a transition metal's spin would otherwise change. In tests that scaling itself lowered a state by up to 0.14 eV (2% of an ionisation energy), and which states had it isn't recorded. The shift can also miss much of a degenerate level's lowering, which matters most in small radicals of heavy metals. Adiabatic values and thresholds are for 0 K, with the same unscaled zero-point energies. Vertical ones have none. An affinity is positive where the anion lies below the neutral.", "neutrals_whose_search_was_refined_in_PBE0-D3(BJ)_in_dft": ["Ru(CO)2", "C2H4", "CO"]}, "checks_against_measurements": ["On 24 measured vertical ionisation energies of transition metals' compounds (d⁰ and d¹⁰ halides and oxides, metallocenes and two carbonyls), ωB97M-V is off by a mean of 0.22 eV (2.3%), which passes the limit of 5% that was set beforehand, as do its trends. It had no case like this one, so this counts as unchecked.", "On 23 measured adiabatic ionisation energies of transition metals' compounds (small oxides, carbonyls, Cp compounds and three monofluorides), ωB97M-V is off by a mean of 0.22 eV (2.9%), which passes the limit of 5% that was set beforehand, as do its trends. It had no case like this one, so this counts as unchecked.", "On 36 measured adiabatic electron affinities of transition metals' compounds (mostly oxides and carbonyls, with only two halides), ωB97M-V is off by a mean of 0.20 eV (9.8%), which passes the limit of 12% that was set beforehand, as do its trends. It had no case like this one, so this counts as unchecked.", "On 14 measured vertical detachment energies (two thirds of them of metal halides' closed-shell anions), ωB97M-V is off by a mean of 0.13 eV (2.7%), but that is too few to judge. It gave no value for 1 more. Its mean signed error is -2.0%, and its largest is 0.22 eV. Its differences between related molecules are 17% off, and 5 of the 5 that are clearly not zero have the right sign. The other methods' mean errors are PBE0-D3(BJ) 11.1% on 14, r²SCAN-D4 15.0% on 14, B2GP-PLYP-D3(BJ) 5.4% on 14, CCSD(T) 1.2% on 14.", "On 16 measured thresholds of dissociative ionisation (of halomethanes, three hydrides and three carbonyls), ωB97M-V is off by a mean of 0.25 eV (2.1%), which passes the limit of 3% that was set beforehand, as do its trends. It had no case like this one, so this counts as unchecked.", "Vertical affinities and the other thresholds have no check of their own."], "check_of_the_search": "120 of these molecules, of up to 25 atoms, were drawn at random and calculated again from other starts, with twice the search. Of 63 main-group ones, 59 kept their ionisation energies and adiabatic affinity within 0.05 eV (about 0.5% of an ionisation energy), and in 1 a value changed by over 0.2 eV or only one search found the ion. Of 57 with a transition metal, 54 kept their ionisation energies and adiabatic affinity within 0.05 eV (about 0.5% of an ionisation energy), and in none a value changed by over 0.2 eV or only one search found the ion.", "check_in_a_second_code": "Psi4 1.11 repeated ωB97M-V's single points for 56 small molecules drawn at random, from its own first guess and with no search for the electronic state. Of 99 adiabatic ionisation energies and affinities, 88 agree within 0.02 eV (about 0.2% of an ionisation energy, or 1% of an affinity), and 9 differ by over 0.1 eV. In 8 of those Psi4's total energies are the higher, as they would be if it stopped in a higher state. The median difference is 0.3 meV. ", "doubts": ["Some of these results are doubtful; see the notes after them."], "ionisation": {"vertical_ionisation_energy": {"eV": {"ωB97M-V": 8.06, "PBE0-D3(BJ)": 8.21, "r²SCAN-D4": 8.3, "B2GP-PLYP-D3(BJ)": 8.53, "CCSD(T)": 8.33}, "agreement": "They agree on its sign, and span 0.47 eV (6% of ωB97M-V's).", "of_which_eV": {"spin–orbit": -0.02}}, "adiabatic_ionisation_energy": {"eV": {"ωB97M-V": 6.95, "PBE0-D3(BJ)": 7.21, "r²SCAN-D4": 7.39, "B2GP-PLYP-D3(BJ)": 7.54, "CCSD(T)": 7.32}, "agreement": "They agree on its sign, and span 0.59 eV (8% of ωB97M-V's).", "of_which_eV": {"zero-point": 0.01, "spin–orbit": -0.01}}, "the_ion's_relaxation_from_the_neutral's_structure_in_ωB97M-V_eV": -1.14, "the_orbital_that_is_emptied_in_ωB97M-V": {"percent_on": {"Ru 4d": 78, "C 2p": 11, "O 2p": 8}, "rms_radius_Å": 1.4, "without_that_electron_it_is_a": "doublet"}}, "attachment": {"vertical_electron_affinity": {"eV": {"ωB97M-V": 0.67, "PBE0-D3(BJ)": 0.8, "r²SCAN-D4": 0.89, "B2GP-PLYP-D3(BJ)": 0.73, "CCSD(T)": 0.83}, "agreement": "They agree on its sign, and span 0.22 eV (33% of ωB97M-V's).", "of_which_eV": {"spin–orbit": 0.02}}, "adiabatic_electron_affinity": {"eV": {"ωB97M-V": 1.52, "PBE0-D3(BJ)": 1.56, "r²SCAN-D4": 1.59, "B2GP-PLYP-D3(BJ)": 1.51, "CCSD(T)": 1.52}, "agreement": "They agree on its sign, and span 0.08 eV (5% of ωB97M-V's).", "of_which_eV": {"zero-point": 0.06, "spin–orbit": 0.01}}, "anion's_vertical_detachment_energy": {"eV": {"ωB97M-V": 2.73, "PBE0-D3(BJ)": 2.78, "r²SCAN-D4": 2.81, "B2GP-PLYP-D3(BJ)": 3.04, "CCSD(T)": 2.89}, "agreement": "They agree on its sign, and span 0.31 eV (11% of ωB97M-V's).", "of_which_eV": {"spin–orbit": 0.0}}, "the_ion's_relaxation_from_the_neutral's_structure_in_ωB97M-V_eV": -0.8, "the_extra_electron's_orbital_in_the_relaxed_anion_in_ωB97M-V": {"percent_on": {"C 2p": 51, "Ru 4d": 28, "C 2s": 10}, "rms_radius_Å": 1.8, "without_that_electron_it_is_a": "triplet"}}, "breaking": {"a_threshold_is": "The least energy that an electron has to bring, for two parts at rest in their lowest forms. An ion can appear later than that, since no barrier or rate of breaking is calculated, and attachment happens only at the molecule's resonances, which aren't calculated either. A negative threshold means that the step gives out energy. To break a bond into neutrals or an ion pair, an electron usually has to excite the molecule first, which can take several eV more than the energy given. Only the breaks that are listed were calculated, and another, such as one within a ligand or the loss of H2 or HX, may need less.", "breaks": [{"parts": [{"species": "Ru(CO)2", "name": "dicarbonylruthenium", "spins": {"Ru(CO)2": "singlet", "Ru(CO)2⁺": "doublet", "Ru(CO)2⁻": "doublet"}, "in_ωB97M-V_eV": {"adiabatic ionisation energy": 7.21, "adiabatic electron affinity": 1.18}}, {"species": "C2H4", "name": "ethylene", "spins": {"C2H4": "singlet", "C2H4⁺": "doublet"}, "in_ωB97M-V_eV": {"adiabatic ionisation energy": 10.23}, "notes": ["No form of C2H4⁻ was found that holds its electron and lies less than 1 eV above C2H4, in ωB97X-D3(BJ) and without zero-point energy."]}], "thresholds": [{"bond dissociation energy at 0 K": "Ru(C2H4)(CO)2 → Ru(CO)2 + C2H4", "eV": {"ωB97M-V": 1.5, "PBE0-D3(BJ)": 1.66, "r²SCAN-D4": 1.74, "B2GP-PLYP-D3(BJ)": 1.65, "CCSD(T)": 1.53}, "agreement": "They agree on its sign, and span 0.24 eV (16% of ωB97M-V's).", "of_which_eV": {"zero-point": -0.07, "spin–orbit": 0.01}}, {"dissociative ionisation": "e⁻ + Ru(C2H4)(CO)2 → Ru(CO)2⁺ + C2H4 + 2 e⁻", "eV": {"ωB97M-V": 8.71, "PBE0-D3(BJ)": 9.11, "r²SCAN-D4": 9.33, "B2GP-PLYP-D3(BJ)": 9.47, "CCSD(T)": 9.16}, "agreement": "They agree on its sign, and span 0.76 eV (9% of ωB97M-V's).", "of_which_eV": {"zero-point": -0.07, "spin–orbit": -0.01}, "dissociation_energy_of_Ru(C2H4)(CO)2⁺_into_these_in_ωB97M-V_eV": 1.75}, {"dissociative ionisation": "e⁻ + Ru(C2H4)(CO)2 → Ru(CO)2 + C2H4⁺ + 2 e⁻", "eV": {"ωB97M-V": 11.73, "PBE0-D3(BJ)": 11.87, "r²SCAN-D4": 11.9, "B2GP-PLYP-D3(BJ)": 11.93, "CCSD(T)": 12.0}, "agreement": "They agree on its sign, and span 0.27 eV (2% of ωB97M-V's).", "of_which_eV": {"zero-point": -0.13, "spin–orbit": 0.01}, "dissociation_energy_of_Ru(C2H4)(CO)2⁺_into_these_in_ωB97M-V_eV": 4.78}, {"dissociative attachment": "e⁻ + Ru(C2H4)(CO)2 → Ru(CO)2⁻ + C2H4", "eV": {"ωB97M-V": 0.32, "PBE0-D3(BJ)": 0.29, "r²SCAN-D4": 0.23, "B2GP-PLYP-D3(BJ)": 0.27, "CCSD(T)": 0.2}, "agreement": "They agree on its sign, and span 0.12 eV (38% of ωB97M-V's).", "of_which_eV": {"zero-point": -0.12, "spin–orbit": -0.01}, "dissociation_energy_of_Ru(C2H4)(CO)2⁻_into_these_in_ωB97M-V_eV": 1.84}, {"ion pair": "e⁻ + Ru(C2H4)(CO)2 → Ru(CO)2⁻ + C2H4⁺ + e⁻", "eV": {"ωB97M-V": 10.55, "PBE0-D3(BJ)": 10.5, "r²SCAN-D4": 10.4, "B2GP-PLYP-D3(BJ)": 10.55, "CCSD(T)": 10.67}, "agreement": "They agree on its sign, and span 0.27 eV (3% of ωB97M-V's).", "of_which_eV": {"zero-point": -0.18, "spin–orbit": -0.01}}]}, {"parts": [{"species": "Ru(C2H4)(CO)", "name": "carbonyl(ethylene)ruthenium", "spins": {"Ru(C2H4)(CO)": "singlet", "Ru(C2H4)(CO)⁺": "doublet", "Ru(C2H4)(CO)⁻": "doublet"}, "in_ωB97M-V_eV": {"adiabatic ionisation energy": 6.8, "adiabatic electron affinity": 1.1}}, {"species": "CO", "name": "carbon monoxide", "spins": {"CO": "singlet", "CO⁺": "doublet"}, "in_ωB97M-V_eV": {"adiabatic ionisation energy": 14.21}, "notes": ["No form of CO⁻ was found that holds its electron and lies less than 1 eV above CO, in ωB97X-D3(BJ) and without zero-point energy."]}], "thresholds": [{"bond dissociation energy at 0 K": "Ru(C2H4)(CO)2 → Ru(C2H4)(CO) + CO", "eV": {"ωB97M-V": 1.72, "PBE0-D3(BJ)": 2.03, "r²SCAN-D4": 2.19, "B2GP-PLYP-D3(BJ)": 2.02, "CCSD(T)": 1.79}, "agreement": "They agree on its sign, and span 0.47 eV (27% of ωB97M-V's).", "of_which_eV": {"zero-point": -0.09, "spin–orbit": 0.0}}, {"dissociative ionisation": "e⁻ + Ru(C2H4)(CO)2 → Ru(C2H4)(CO)⁺ + CO + 2 e⁻", "eV": {"ωB97M-V": 8.52, "PBE0-D3(BJ)": 8.95, "r²SCAN-D4": 9.18, "B2GP-PLYP-D3(BJ)": 9.25, "CCSD(T)": 8.92}, "agreement": "They agree on its sign, and span 0.73 eV (9% of ωB97M-V's).", "of_which_eV": {"zero-point": -0.07, "spin–orbit": 0.0}, "dissociation_energy_of_Ru(C2H4)(CO)2⁺_into_these_in_ωB97M-V_eV": 1.57}, {"dissociative ionisation": "e⁻ + Ru(C2H4)(CO)2 → Ru(C2H4)(CO) + CO⁺ + 2 e⁻", "eV": {"ωB97M-V": 15.93, "PBE0-D3(BJ)": 16.0, "r²SCAN-D4": 16.02, "B2GP-PLYP-D3(BJ)": 16.04, "CCSD(T)": 15.79}, "agreement": "They agree on its sign, and span 0.25 eV (2% of ωB97M-V's).", "of_which_eV": {"zero-point": -0.08, "spin–orbit": 0.0}, "dissociation_energy_of_Ru(C2H4)(CO)2⁺_into_these_in_ωB97M-V_eV": 8.98}, {"dissociative attachment": "e⁻ + Ru(C2H4)(CO)2 → Ru(C2H4)(CO)⁻ + CO", "eV": {"ωB97M-V": 0.62, "PBE0-D3(BJ)": 0.9, "r²SCAN-D4": 0.97, "B2GP-PLYP-D3(BJ)": 0.9, "CCSD(T)": 0.62}, "agreement": "They agree on its sign, and span 0.35 eV (56% of ωB97M-V's).", "of_which_eV": {"zero-point": -0.17, "spin–orbit": -0.02}, "dissociation_energy_of_Ru(C2H4)(CO)2⁻_into_these_in_ωB97M-V_eV": 2.14}, {"ion pair": "e⁻ + Ru(C2H4)(CO)2 → Ru(C2H4)(CO)⁻ + CO⁺ + e⁻", "eV": {"ωB97M-V": 14.83, "PBE0-D3(BJ)": 14.88, "r²SCAN-D4": 14.8, "B2GP-PLYP-D3(BJ)": 14.93, "CCSD(T)": 14.62}, "agreement": "They agree on its sign, and span 0.31 eV (2% of ωB97M-V's).", "of_which_eV": {"zero-point": -0.16, "spin–orbit": -0.02}}]}], "notes": ["In ωB97M-V the lowest dissociative ionisation here is e⁻ + Ru(C2H4)(CO)2 → Ru(C2H4)(CO)⁺ + CO + 2 e⁻, at 8.52 eV. It's the lowest in the other methods too.", "In ωB97M-V the lowest dissociative attachment here is e⁻ + Ru(C2H4)(CO)2 → Ru(CO)2⁻ + C2H4, at 0.32 eV. It's the lowest in the other methods too."]}, "structures": [{"species": "Ru(C2H4)(CO)2", "spin": "singlet", "spins_relaxed": ["singlet", "triplet"], "electronic_energies_of_other_low_spins_over_this_one_eV": {"triplet": {"ωB97M-V": 0.38, "PBE0-D3(BJ)": 0.43, "r²SCAN-D4": 0.48, "B2GP-PLYP-D3(BJ)": 0.71}}, "starts_relaxed": {"by the learned potential": 30, "by DFT": 5}, "in_ωB97X-D3(BJ)": {"parts": [{"part": "Ru", "count": 1, "Hirshfeld_charge_e": 0.35}, {"part": "C2H4", "count": 1, "distances_Å": {"Ru–C": [2.115, 2.152]}, "Hirshfeld_charge_e": -0.15}, {"part": "CO", "count": 1, "distances_Å": {"Ru–C": 1.789}, "Hirshfeld_charge_e": -0.09}, {"part": "CO", "count": 1, "distances_Å": {"Ru–C": 1.899}, "Hirshfeld_charge_e": -0.11}], "angles_degrees": {"C–Ru–C": [87], "C–Ru–C2H4": [98, 139]}, "zero_point_energy_eV": 1.922, "atoms_Å": "Ru 0.000 0.000 0.000; C -1.686 -1.025 0.762; C -0.834 -0.718 1.849; H -1.694 -2.030 0.344; H -2.618 -0.489 0.619; H -1.102 0.063 2.554; H -0.204 -1.503 2.268; C -0.910 1.520 -0.246; O -1.526 2.483 -0.368; C 0.344 0.015 -1.868; O 0.451 -0.057 -3.005"}}, {"species": "Ru(C2H4)(CO)2⁺", "spin": "doublet", "⟨S²⟩_in_ωB97M-V": 0.75, "spins_relaxed": ["doublet", "quartet"], "starts_relaxed": {"by the learned potential": 26, "by DFT": 4}, "in_ωB97X-D3(BJ)": {"parts": [{"part": "Ru", "count": 1, "Hirshfeld_charge_e": 0.55, "Hirshfeld_spin": 0.97}, {"part": "C2H4", "count": 1, "distances_Å": {"Ru–C": [2.281, 2.283]}, "Hirshfeld_charge_e": 0.23, "Hirshfeld_spin": 0.02}, {"part": "CO", "count": 1, "distances_Å": {"Ru–C": 1.844}, "Hirshfeld_charge_e": 0.09, "Hirshfeld_spin": 0.0}, {"part": "CO", "count": 1, "distances_Å": {"Ru–C": 1.977}, "Hirshfeld_charge_e": 0.14, "Hirshfeld_spin": 0.01}], "angles_degrees": {"C–Ru–C": [89], "C–Ru–C2H4": [94, 177]}, "zero_point_energy_eV": 1.934, "atoms_Å": "Ru 0.000 0.000 0.000; C 0.914 1.157 -1.741; C 1.223 1.834 -0.595; H 0.037 1.426 -2.328; H 1.633 0.503 -2.222; H 2.198 1.739 -0.129; H 0.599 2.654 -0.247; C 1.481 -1.072 0.234; O 2.408 -1.708 0.360; C -1.064 -1.296 1.048; O -1.649 -2.045 1.646"}}, {"species": "Ru(C2H4)(CO)2⁻", "spin": "doublet", "⟨S²⟩_in_ωB97M-V": 0.76, "starts_relaxed": {"by the learned potential": 22, "by DFT": 3}, "in_ωB97X-D3(BJ)": {"parts": [{"part": "Ru", "count": 1, "Hirshfeld_charge_e": 0.18, "Hirshfeld_spin": 1.0}, {"part": "C2H4", "count": 1, "distances_Å": {"Ru–C": [2.136, 2.136]}, "Hirshfeld_charge_e": -0.53, "Hirshfeld_spin": 0.02}, {"part": "CO", "count": 2, "distances_Å": {"Ru–C": 1.881}, "Hirshfeld_charge_e": -0.32, "Hirshfeld_spin": -0.01}], "angles_degrees": {"C–Ru–C": [102], "C–Ru–C2H4": [129]}, "zero_point_energy_eV": 1.858, "atoms_Å": "Ru 0.000 0.000 0.000; C 0.591 1.530 -1.369; C 1.027 1.873 -0.021; H 1.345 1.245 -2.104; H -0.220 2.105 -1.816; H 0.529 2.694 0.495; H 2.092 1.832 0.208; C -0.911 -1.354 -0.936; O -1.474 -2.201 -1.501; C -0.047 -0.660 1.761; O -0.086 -1.081 2.845"}}], "notes_on_the_results": {"doubts": ["ωB97M-V is 0.45 eV from CCSD(T) for e⁻ + Ru(C2H4)(CO)2 → Ru(CO)2⁺ + C2H4 + 2 e⁻ (and over 0.35 eV for the adiabatic ionisation energy and 1 more threshold), so the main value is unsure.", "CCSD(T) is unsure, since its triples move it by 0.61 eV for e⁻ + Ru(C2H4)(CO)2 → Ru(CO)2⁺ + C2H4 + 2 e⁻.", "The triplet of Ru(C2H4)(CO) lies too close to its singlet to be sure of its spin.", "In the reference determinant of B2GP-PLYP-D3(BJ), Ru(C2H4)(CO)⁻ is a mixture of spins (⟨S²⟩ is 0.95, against 0.75 for a pure doublet), which makes B2GP-PLYP-D3(BJ) less sure.", "In B2GP-PLYP-D3(BJ), Ru(C2H4)(CO)2⁻ at the neutral's structure slid away from the electronic state that it started in."]}, "run_times": ["search over shapes, conformers and spins, with the learned potential OrbMol-v2, 2 runs (9 to 11 atoms): 38 to 39 s each on 4 vCPUs (Intel Xeon).", "ωB97X-D3(BJ) relaxations of a neutral species, with its vibrations, and its single points in four functionals and with spin–orbit coupling, and its ions at that structure, its Hartree–Fock orbitals and its dipole in small fields, in PySCF (11 atoms): 1,901 s on 8 vCPUs (AMD EPYC).", "CCSD(T) in a quadruple-zeta basis, in PySCF, 6 runs (11 atoms): 416 to 4,682 s each on 32 vCPUs (AMD EPYC, Intel Xeon).", "search over the ions' shapes, conformers and spins, with the learned potential OrbMol-v2, 4 runs (5 to 11 atoms): 17 to 42 s each on 4 vCPUs (AMD EPYC, Intel Xeon).", "ωB97X-D3(BJ) relaxations of a cation, with its vibrations, and its single points in four functionals and with spin–orbit coupling, in PySCF (11 atoms): 1,050 s on 8 vCPUs (Intel Xeon).", "ωB97X-D3(BJ) relaxations of an anion, with its vibrations, and its single points in four functionals and with spin–orbit coupling, in PySCF (11 atoms): 2,027 s on 8 vCPUs (AMD EPYC).", "ωB97X-D3(BJ) relaxations of a neutral species, with its vibrations, and its single points in four functionals and with spin–orbit coupling, and its ions at that structure, its Hartree–Fock orbitals and its dipole in small fields, in PySCF, 4 runs (2 to 9 atoms): 21 to 859 s each on 4 vCPUs (AMD EPYC).", "CCSD(T) in a quadruple-zeta basis, in PySCF, 12 runs (5 to 9 atoms): 101 to 1,539 s each on 16 vCPUs (AMD EPYC, Intel Xeon).", "ωB97X-D3(BJ) relaxations of a cation, with its vibrations, and its single points in four functionals and with spin–orbit coupling, in PySCF, 4 runs (2 to 9 atoms): 26 to 889 s each on 4 vCPUs (AMD EPYC).", "ωB97X-D3(BJ) relaxations of an anion, with its vibrations, and its single points in four functionals and with spin–orbit coupling, in PySCF, 2 runs (5 to 9 atoms): 1,019 to 2,733 s each on 4 vCPUs (AMD EPYC).", "CCSD(T) in a quadruple-zeta basis, in PySCF, 4 runs (2 to 6 atoms): 7 to 25 s each on 4 vCPUs (AMD EPYC).", "ωB97X-D3(BJ) relaxations of an anion, in PySCF, 2 runs (2 to 6 atoms): 14 to 246 s each on 4 vCPUs (AMD EPYC, Intel Xeon)."]}